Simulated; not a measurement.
{"formula": "RbKFe2I8", "space_group": "C2/m", "property": "magnetic ground state among collinear orders", "method": {"name": "r²SCAN+U+rVV10 (U = 2.5 eV on Fe)", "program": "dft", "known_error": "On oxides and halides with a U in our tests, it told rightly whether a magnet has a net moment or is an antiferromagnet in 158 of 184, missed measured ordered moments by 0.3 μB on average, and gave an order to 10 of 11 that really have none. Its competing phases and elements may have used any of our builds. Put on one zero, their energies agreed within 0.13 meV per atom in nine of ten, but about one magnetic run in fifty ended in another state."}, "notes": ["The moments are spins alone, and a site's is that within a sphere whose radius is about 0.4 of its atom's shortest bond.", "A label such as I2 counts that element's sites, in the structure's order.", "The values with spin–orbit coupling rest on a further run, with no atom moved and the spins started along c. All the others leave it out.", "In our tests on five chlorides and bromides, the gap in r²SCAN with a U was up to 1.5 eV too narrow."], "caution": "Some of these results are doubtful; see the notes after them.", "structure": {"cell": {"a": 12.786, "b": 9.496, "c": 9.274, "beta": 109.11}, "sites": [["Rb", "2a", 0, 0, 0], ["K", "2c", 0, 0, 0.5], ["Fe", "4i", 0.3741, 0, 0.1982], ["I", "4i", 0.2502, 0, 0.3658], ["I", "4i", 0.2651, 0, 0.9145], ["I", "8j", 0.0067, 0.2882, 0.2647]], "relaxed_in": "r²SCAN+U+rVV10 (U = 2.5 eV on Fe)", "starting_structure": "a calculated one from the Alexandria database"}, "values": {"magnetic_order": "antiferromagnetic", "kind_of_order_is_decided_in_this_method": true, "net_moment_μB_per_formula_unit": 0.0, "site_moments_μB": {"Fe": [3.83, -3.83], "I2": [0.12, -0.12], "I3": [0.11, -0.11], "I1": [0.1, -0.1]}, "with_spin_orbit": {"sizes_of_spin_moments_μB": {"Fe": 3.81}}, "without_it_on_the_same_k_points": {"sizes_of_spin_moments_μB": {"Fe": 3.83}}, "list_of_orders": [{"order": "the ground state's order (spins opposed in all of the Fe–Fe pairs at 5.47 Å, none at 5.62 Å and all at 6.20 Å)", "energy_meV_per_magnetic_atom": -22}, {"order": "spins opposed in all of the Fe–Fe pairs at 5.47 Å, all at 5.62 Å and none at 6.20 Å", "energy_meV_per_magnetic_atom": -21}, {"order": "spins opposed in none of the Fe–Fe pairs at 5.47 Å, all at 5.62 Å and none at 6.20 Å", "energy_meV_per_magnetic_atom": -19.7}, {"order": "spins opposed in none of the Fe–Fe pairs at 5.47 Å, none at 5.62 Å and all at 6.20 Å", "energy_meV_per_magnetic_atom": -19.0}, {"order": "parallel spins", "energy_meV_per_magnetic_atom": 0}]}, "ground_state": {"method": "r²SCAN+U+rVV10", "program": "dft", "energy_above_hull_meV_per_atom": 95}, "notes_on_the_results": {"notes": ["By their coarse meshes of k-points, the list's energies can be several meV off.", "The crystal's relaxation began in space group P-3m1 with 12 atoms in the primitive cell, and didn't keep that symmetry.", "Spins are opposed in all of the Fe–Fe pairs at 5.47 Å and in none at 5.62 Å.", "This is the lowest state found from 25 collinear starts. The list's distances and energies, per Fe, are from rougher runs with fewer k-points, on one structure close to the final one. With the two compared states relaxed and with the full k-points, this state lies 21 meV per Fe below parallel spins. The list leaves out further states.", "Parallel spins end 148 meV per Fe lower from a later start than from their first one, which may come from another structure, other moments or another filling of the orbitals."]}}